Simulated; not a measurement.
{"material": "A free film of polar orthorhombic (Pca2₁) ZrO2 with (110) faces, 8 layers of cations thick, at its crystal's own lattice, with 2 × (O replaced by 2 F) on each face of the cell", "series": ["A free film of polar orthorhombic (Pca2₁) ZrO2 with (110) faces, 8 layers of cations thick, at its crystal's own lattice, with both faces ended alike. What changes is the ending.", "A free film of a compound in the phase polar orthorhombic (Pca2₁) with (110) faces, 8 layers of cations thick, at its crystal's own lattice, with 2 × (O replaced by 2 F) on each face of the cell. What changes is the compound.", "A free film of ZrO2 with faces that come from the fluorite cube's {110}, 8 layers of cations thick, at its crystal's own lattice, with 2 × (O replaced by 2 F) on each face of the cell. What changes is the phase and its face.", "A free film of polar orthorhombic (Pca2₁) ZrO2 with (110) faces, 8 layers of cations thick, at its crystal's own lattice, with n × (O replaced by 2 F) on each face of the cell. What changes is the number n."], "method": "Plane-wave PAW DFT in VASP 6.6.1, with static nuclei and a 600 eV cutoff, on a neutral periodic film of Zr16O28F8 with 14 Å of vacuum and a dipole correction. It was cut from the crystal's r²SCAN+rVV10 structure (indexed on a cell of 5.273, 5.062 and 5.085 Å at 90.0°, 90.0° and 90.0°), with a face of 5.085 × 7.310 Å at 90.0°. Energies are on a 2×1 k-mesh that is shifted off Γ. Levels are on a 2×2 one with Γ, which can miss a band's edge, and so are HSE06's energies, as differences from r²SCAN+rVV10's. One-shot HSE06 is HSE06's energy and levels on r²SCAN+rVV10's orbitals, without self-consistency. There is no vibrational energy, substrate or electrode. The learned potential PET-MAD, with an electrostatic term of ours, relaxed 519 arrangements of a face on 1 cut of the crystal, with the inside held, and then 30 whole films. With its steps, r²SCAN+rVV10 relaxed 1 structure. No larger cell was searched, and no other phase unless the film fell into it. Every atom was free, with no symmetry. The other functionals' values are single points on that structure and on its crystal's. By our own marks, a film keeps its phase if at most a twentieth of its middle layers' bonds break, as few are new, and as vectors they lie within 0.35 Å of the crystal's on average. A bond that moves by over 1.2 Å counts as broken.", "known_errors": ["We have no measured energy for this sort of ending.", "The crystals' ionisation energies in HSE06, one-shot or self-consistent, against 9 from photoemission on oxides and GaN: 7% off on average (our mark is 10%), and 3 are too large in size; the changes between them are 71% off (mark 50%), and 24 of 27 go the right way. This missed our marks.", "A search with twice the effort, from another seed, found a lower form, by over 0.02 J/m², in 3 of 34 films with an ending or moved ions that keep their phase. The largest gain was 0.09 J/m², or 8% of their mean surface energy.", "The records give the forms so found, but a film with no such start may have missed as much.", "In PBEsol, Quantum ESPRESSO's energies for each area differ from VASP's by 1.1% on average, in 82 of our bare films.", "On average over the 319 of our bare ZrO2 films that had both, one-shot HSE06 differs from self-consistent HSE06 by 0.2% in the energy for each area, +0.05 eV (+0.6%) in the ionisation energy and +0.12 eV (+2.4%) in the gap."], "thickness_at_the_crystal's_density_nm": 1.46, "r²SCAN+rVV10_phase": "Of the 78 bonds that its middle has as cut, it has broken 0, and it has made 0 new. As vectors they lie 0.10 Å from the crystal's. The coordination there is 6.6. So it keeps its phase.", "energies": {"about": "The film's energy over that of its crystal and the gases, for the area of its two faces, so it's their mean. The cell takes up 8 HF and gives off 4 H2O, as free molecules at 0 K.", "surface_energy_J_per_m2": {"r²SCAN+rVV10": -0.387, "r²SCAN": -0.583, "PBEsol": -0.474, "LDA": -0.437, "one-shot HSE06": -0.575}, "the_compound's_usual_phase": "monoclinic (P2₁/c)", "the_film's_energy_over_that_phase's_crystal_and_the_gases_meV_per_cation": {"r²SCAN+rVV10": -77.4, "r²SCAN": -119.2, "PBEsol": -85.2, "LDA": -86.6, "one-shot HSE06": -104.2}, "its_own_crystal's_part_of_that_meV_per_cation": {"r²SCAN+rVV10": 34.8, "r²SCAN": 50.0, "PBEsol": 52.3, "LDA": 40.1, "one-shot HSE06": 62.4}, "coverage": "5.38 × (O replaced by 2 F) per nm²", "energy_of_the_change_from_the_bare_film_eV": {"for": "each (O replaced by 2 F)", "r²SCAN+rVV10": -2.635, "r²SCAN": -2.595, "PBEsol": -2.321, "LDA": -2.505, "one-shot HSE06": -2.443, "methods_agree_on_the_sign": "yes"}}, "r²SCAN+rVV10_stress": {"about": "The film's stress beyond its crystal's, as the mean of its two faces. It's positive where a face would shrink, and x is along the cell's first axis.", "surface_stress_N_per_m": {"xx": -0.91, "yy": -0.78, "xy": 0.0}}, "r²SCAN+rVV10_polarisation": {"cations'_mean_shift_against_the_anions_along_x_y_and_the_normal_A": {"in_the_crystal": [-0.289, 0.0, 0.0], "in_the_film's_middle": [-0.253, 0.0, 0.0]}, "about_that_shift": "The film's is the crystal's, plus the mean change in each middle cation's offset from the centre of the 8 anions that are its nearest in the unstrained crystal.", "that_shift_in_the_middle_along_the_crystal's_as_percent_of_it": 88}, "levels_eV": {"the_top's_vacuum_over_the_bottom's": {"r²SCAN+rVV10": 0.0, "r²SCAN": 0.0, "PBEsol": 0.01, "LDA": 0.01}, "about_the_edges": "Against the vacuum beside each face. The film's own edges are its last filled and first empty levels, wherever in the film they lie. The crystal's edges are those of the bulk, placed by the mean potential at the middle layers' cations, so they leave out surface states and confinement.", "the_film's_own_edges": {"r²SCAN+rVV10": {"top": {"ionisation_energy": 9.56, "electron_affinity": 4.99}, "bottom": {"ionisation_energy": 9.56, "electron_affinity": 4.99}, "gap": 4.57}, "one-shot HSE06": {"top": {"ionisation_energy": 10.31, "electron_affinity": 4.52}, "bottom": {"ionisation_energy": 10.31, "electron_affinity": 4.52}, "gap": 5.79}}, "the_crystal's_edges": {"r²SCAN+rVV10": {"top": {"ionisation_energy": 9.49, "electron_affinity": 5.11}, "bottom": {"ionisation_energy": 9.49, "electron_affinity": 5.11}, "gap": 4.38}, "one-shot HSE06": {"top": {"ionisation_energy": 10.24, "electron_affinity": 4.63}, "bottom": {"ionisation_energy": 10.24, "electron_affinity": 4.63}, "gap": 5.61}}, "change_in_the_crystal's_ionisation_energy_from_the_bare_film_as_the_faces'_mean": {"r²SCAN+rVV10": 3.38, "one-shot HSE06": 3.39, "methods_agree_on_the_sign": "yes"}}, "r²SCAN+rVV10_structure": {"about": "Coordinations are Hoppe's effective ones, with their weighted bond lengths. An anion's charge is Bader's, with its hydrogens'. A face's anions are those down to 1.2 Å under its outer layer of cations.", "space_group_within_0.05_A": "P2_1", "its_cut_leaves_two_like_faces": true, "the_crystal": {"coordination": 6.8, "bond_A": 2.148, "bader_charge_e": 2.68, "anions": ["4 O on 3 cations at 2.12 Å, -1.33 e", "4 O on 4 cations at 2.19 Å, -1.35 e"]}, "layers_of_cations_from_the_top": {"coordination": [5.5, 6.5, 6.5, 6.6, 6.6, 6.5, 6.4, 5.5], "bond_A": [2.057, 2.127, 2.14, 2.141, 2.141, 2.14, 2.127, 2.057], "bader_charge_e": [2.73, 2.69, 2.68, 2.68, 2.68, 2.68, 2.69, 2.73]}, "spacings_between_them_A": [1.664, 2.02, 1.643, 2.028, 1.643, 2.019, 1.664], "their_changes_from_the_crystal's_percent": [4.0, -1.5, 2.6, -1.1, 2.6, -1.6, 3.9], "each_face's_anions_and_any_foreign_ones_inside": {"top": ["2 F on 1 cation at 1.89 Å, -0.66 e", "1 F on 2 cations at 2.16 Å, -0.77 e", "1 F on 3 cations at 2.28 Å, -0.78 e", "3 O on 3 cations at 2.09 Å, -1.31 e"], "bottom": ["2 F on 1 cation at 1.89 Å, -0.66 e", "1 F on 2 cations at 2.16 Å, -0.77 e", "1 F on 3 cations at 2.28 Å, -0.78 e", "3 O on 3 cations at 2.09 Å, -1.31 e"]}, "cell_A": [[5.085, 0.0, 0.0], [0.0, 7.31, 0.0], [0.0, 0.0, 30.4]], "fractional_positions": {"F": "0.8080 0.8113 0.7690; 0.6468 0.2539 0.7679; 0.4848 0.5402 0.7183; 0.1096 0.1330 0.7170; 0.6100 0.1122 0.2830; 0.9849 0.7053 0.2817; 0.1470 0.9916 0.2321; 0.3079 0.4341 0.2310", "Zr": "0.7537 0.2716 0.7087; 0.7674 0.7572 0.7084; 0.2431 0.5290 0.6553; 0.2688 0.0448 0.6523; 0.7576 0.2434 0.5895; 0.7454 0.7570 0.5852; 0.2489 0.0124 0.5352; 0.2485 0.5265 0.5316; 0.7485 0.7187 0.4684; 0.7489 0.2326 0.4648; 0.2455 0.4882 0.4148; 0.2577 0.0015 0.4104; 0.7690 0.2008 0.3477; 0.7432 0.7164 0.3446; 0.2674 0.4881 0.2916; 0.2540 0.9736 0.2913", "O": "0.9722 0.5054 0.7044; 0.6081 0.0084 0.6919; 0.1052 0.8089 0.6740; 0.5074 0.3074 0.6521; 0.5829 0.6949 0.6443; 0.0132 0.2653 0.6429; 0.5057 0.0156 0.5975; 0.0879 0.5982 0.5967; 0.0061 0.9801 0.5912; 0.5938 0.4847 0.5699; 0.1006 0.2814 0.5509; 0.4982 0.7817 0.5293; 0.6047 0.1631 0.5245; 0.9988 0.7559 0.5229; 0.4989 0.4893 0.4771; 0.1048 0.0819 0.4755; 0.9983 0.4635 0.4707; 0.6008 0.9638 0.4491; 0.0934 0.7604 0.4300; 0.5063 0.2651 0.4088; 0.5875 0.6472 0.4033; 0.0058 0.2294 0.4026; 0.5136 0.9801 0.3571; 0.0825 0.5500 0.3557; 0.0077 0.9378 0.3479; 0.6052 0.4364 0.3260; 0.1082 0.2369 0.3080; 0.4723 0.7399 0.2956"}}, "run_times": ["a crystal's r²SCAN+rVV10 relaxation in VASP, with steps from PET-MAD, 2 runs (12 atoms): 274 to 1,361 s each on 16 vCPUs (AMD EPYC).", "a search of the faces with the learned potential PET-MAD, 5 runs (48 to 52 atoms): 100 to 231 s each on 16 vCPUs (AMD EPYC, Intel Xeon).", "a film's r²SCAN+rVV10 relaxation in VASP, with steps from PET-MAD, 2 runs (48 to 52 atoms): 347 to 847 s each on 16 vCPUs (AMD EPYC).", "relaxations with the learned potential PET-MAD, 4 runs (48 to 52 atoms): 34 to 105 s each on 8 vCPUs (AMD EPYC, Intel Xeon).", "a film's single points in VASP, in r²SCAN+rVV10, r²SCAN, PBEsol and the LDA, with Bader's charges by critic2, 2 runs (48 to 52 atoms): 783 to 791 s each on 16 vCPUs (AMD EPYC).", "a film's one-shot HSE06 single point in VASP, after one in r²SCAN+rVV10, 2 runs (48 to 52 atoms): 756 to 1,144 s each on 16 vCPUs (AMD EPYC, Intel Xeon).", "a crystal's single points in VASP, in r²SCAN+rVV10, r²SCAN, PBEsol and the LDA, with Bader's charges by critic2 (12 atoms): 159 s on 8 vCPUs (AMD EPYC).", "a crystal's one-shot HSE06 single point in VASP, after one in r²SCAN+rVV10, 3 runs (12 atoms): 171 to 278 s each on 8 vCPUs (AMD EPYC).", "a crystal's single points in VASP, in r²SCAN+rVV10, r²SCAN, PBEsol and the LDA, with Bader's charges by critic2, 2 runs (12 atoms): 179 to 240 s each on 16 vCPUs (AMD EPYC).", "a film's HSE06 single point in VASP, after one in r²SCAN+rVV10 (48 atoms): 3,651 s on 32 vCPUs (AMD EPYC).", "a crystal's HSE06 single point in VASP, after one in r²SCAN+rVV10 (12 atoms): 888 s on 32 vCPUs (AMD EPYC).", "a molecule's r²SCAN+rVV10 relaxation in VASP, and its single points in the other functionals, 2 runs (2 to 3 atoms): 457 to 496 s each on 16 vCPUs (AMD EPYC)."]}